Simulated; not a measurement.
{"formula": "ScTi2Cu6", "space_group": "R-3m", "property": "magnetic moments under pressure", "method": {"name": "r²SCAN, from cells of slightly less and more volume with the shape and atoms relaxed, at 0 K", "program": "dft", "known_error": "In our tests of r²SCAN on three strongly magnetic metals, the net moment's fall with pressure was within 12% of the measured one in two of them, but three times too small in YFe₂, and in 29 crystals whose d ln m/d ln V was 1 or more, another meta-GGA found no magnetic order in half, and typically differed by a factor of two in the rest."}, "notes": ["The remaining notes are on the crystal's structure and ground state.", "r²SCAN can give a metal moments that are too large, or that the real one lacks, and can choose the wrong order."], "values": {"log_moment_slope_with_log_volume": 1.84, "hydrostatic_bulk_modulus_GPa": 122}, "structure": {"cell": {"a": 7.324, "c": 7.952}, "sites": [["Sc", "3a", 0, 0, 0], ["Ti", "6c", 0, 0, 0.3443], ["Cu", "18g", 0.3333, 0, 0.5]], "relaxed_in": "r²SCAN", "starting_structure": "a calculated one from the Alexandria database"}, "ground_state": {"method": "r²SCAN", "program": "dft", "energy_above_hull_meV_per_atom": 76, "magnetic_order": "antiferromagnetic"}, "notes_on_the_results": {"notes": ["With 2% less and more volume (steps of 0.02 in ln V), and the shape and atoms relaxed, in the same magnetic order, the pressure changes by +2.56 and −2.33 GPa, which is a bulk modulus of 122 GPa. Each 1% of volume changes a by 0.22% and c by 0.55%.", "The integral of the spin density's size, which is 0.16 μB per atom, changes by −3.52% when squeezed and by +3.82% when stretched, so d ln m/d ln V is 1.84."]}, "run_times": {"this_property": ["r²SCAN relaxation in a fixed cell, 5 runs (18 atoms, 500 k-points, spin-polarised): from 60 s to 2.4 min (both of those: 3 steps) on 16 vCPUs (Intel Xeon), summing to 7.7 min."]}}